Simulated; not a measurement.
{"formula": "PdIrBr6", "space_group": "C2/m", "property": "Bader charges", "method": {"name": "r²SCAN+rVV10, with Bader's analysis of the density", "program": "our DFT code", "known_error": "In our tests on over 100 crystals, our DFT code's and VASP's mean charges of an element differed by 0.01 e in the median, and by about 0.3 e at most, in perchlorates, where our DFT code's match a calculation with all the electrons."}, "notes": ["Sites are numbered by element in the order of the structure's list, and are given only where an element's atoms differ by 0.05 e or more.", "A Bader charge is not an oxidation state: in a salt it's usually smaller, and in an alloy it also counts how the atoms share the space.", "Our own script averages the atoms' charges, and gives any maximum of the density on a bond between two like atoms of a non-metal or metalloid to those atoms.", "Electrons between the atoms, as in an electride, count as an atom's unless the density has a maximum there.", "The values leave out spin–orbit coupling.", "The remaining notes are on the crystal's structure and ground state.", "Without a U, r²SCAN+rVV10 can turn an insulating oxide or halide with moments into a metal.", "The magnetic orders were compared without spin–orbit coupling, which is strong on Ir, and can change which is lowest.", "r²SCAN+rVV10 can give a metal moments that are too large, or that the real one lacks, and can choose the wrong order."], "caution": "The crystal's structure or ground state is in some doubt; see the notes after the results.", "structure": {"cell": {"a": 6.616, "b": 10.69, "c": 6.659, "beta": 114.75}, "sites": [["Pd", "2a", 0, 0, 0], ["Ir", "2d", 0, 0.5, 0.5], ["Br", "4i", 0.2779, 0, 0.7161], ["Br", "8j", 0.2459, 0.1596, 0.2454]], "relaxed_in": "r²SCAN+rVV10", "starting_structure": "a calculated one from the Alexandria database"}, "values": {"mean_charges_e": {"Pd": 0.51, "Ir": 0.77, "Br": -0.21}, "charges_of_unlike_sites_e": {"Br1": -0.26, "Br2": -0.19}, "mean_basin_volumes_Å3": {"Pd": 17.5, "Ir": 16.0, "Br": 30.1}}, "ground_state": {"method": "r²SCAN+rVV10", "program": "our DFT code", "energy_above_hull_meV_per_atom": 71, "magnetic_order": "antiferromagnetic"}, "notes_on_the_results": {"notes": ["The remaining notes are on the crystal's structure and ground state.", "Spin–orbit coupling takes the ground state's density of states at the Fermi level from 0.58 to 0.41 per eV per atom. So large a change may come from a sharp peak, and is then unreliable."]}, "run_times": {"this_property": ["Our DFT code, r²SCAN+rVV10 single point with Bader charges (16 atoms, 256 k-points, spin-polarised): 84 s on 16 vCPUs (Intel Xeon)."]}}